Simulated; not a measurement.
{"formula": "Ba2Pd6InSn", "space_group": "C2/m", "property": "Mössbauer parameters", "of": {"nucleus": "119Sn"}, "method": {"name": "r²SCAN", "program": "dft", "known_error": "In our tests its isomer shifts missed 27 measured ones by 0.12 mm/s on average, and its splittings were typically a quarter off, and too large for tin(II)."}, "notes": ["The parameters are for atoms at rest. Velocities are for the γ ray of 23.87 keV. The splitting has the sign of eQVzz, for the excited level's tabulated quadrupole moment Q of −132 mb (Stone, IAEA, INDC(NDS)-0833, 2021).", "The isomer shift is against CaSnO₃ or SnO₂, from the density at the nucleus by a straight line that is fitted to the measured shifts of 27 sites. How well it ranks similar crystals hasn't been tested.", "Spin–orbit coupling is left out, which can move the gradients at and beside In and Sn. In our tests it moved some heavy elements' by next to nothing, and Bi's in Bi₂Se₃ by over half."], "values": {"sites": {"Sn": {"isomer_shift_mm_per_s": 1.73, "quadrupole_splitting_mm_per_s": 1.64, "Vzz_1e21_V_per_m2": -19.7, "asymmetry": 0.06, "Vzz_axis": "at 37° to its shortest bond (to Pd)"}}}, "structure": {"cell": {"a": 12.867, "b": 5.726, "c": 8.879, "beta": 132.92}, "sites": [["Ba", "4i", 0.2518, 0, 0.7977], ["Pd", "4i", 0.2494, 0, 0.3967], ["Pd", "8j", 0.0245, 0.2455, 0.2792], ["In", "2a", 0, 0, 0], ["Sn", "2d", 0, 0.5, 0.5]], "relaxed_in": "r²SCAN", "starting_structure": "a calculated one from the Alexandria database"}, "ground_state": {"method": "r²SCAN", "program": "dft", "energy_above_hull_meV_per_atom": 54, "magnetic_order": "none"}, "notes_on_the_results": {"notes": ["By Löwdin's projections, Sn's valence shell holds 1.34 s and 2.78 p electrons, of which the p orbital along the axis of Vzz holds 1.06 electrons, and the two across it 0.86 each on average. These counts move charge from anions to cations, so they compare only between sites with like neighbours, and to about 0.03 electron. In our tests such counts followed large changes of a gradient, but not always those of about 10%. In a few test crystals an s electron was worth about +3.6 mm/s of shift, and a p electron −0.4."]}, "run_times": {"this_property": ["r²SCAN single point with electric field gradients, 2 runs (10 atoms): 31 s (864 k-points) and 44 s (1,792 k-points) on 16 vCPUs (AMD EPYC).", "r²SCAN single point (10 atoms, 360 k-points): 20 s on 16 vCPUs (AMD EPYC).", "Together these used 25 vCPU-minutes."]}}